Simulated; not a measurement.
{"step": "Co(iPr-amd)2* → Co(iPr-amd)* + iPr-amd*", "abbreviations": {"iPr-amd": "N,N'-diisopropylacetamidinate, C8H17N2"}, "face": "CoSi(100)", "about": "Part of a network of reactions for the thermal atomic layer deposition of CoSi on itself. The slab was cut from the crystal at rev-vdW-DF2's lattice (a = 4.419 Å), and is 7.5 Å thick, with its lowest 50% of atoms held and Co and Si outermost. In rev-vdW-DF2 it had the lowest surface energy, by only 1 to 3%, of 29 endings of 6 low-index faces that aren't polar, each in its smallest cell, at chemical potentials midway between those of the film's equilibria with its two neighbouring solids. In rev-vdW-DF2's tests of this slab with Cl, CO and an adatom, a finer k-mesh than the energies' moved an energy of adsorption by up to 0.008 eV (0.5%), a wider cell (where the site was the same) by 0.005 eV (0.3%), and more held layers by 0.01 eV (0.7%), where the percentages are of those energies' mean size. The clean slab has no moment in rev-vdW-DF2, but r²SCAN+rVV10 has a magnetic state that is 20 meV an atom lower, which isn't used.", "method": "Plane-wave PAW DFT in our DFT code. rev-vdW-DF2 made the structures and vibrations, from starts that learned potentials proposed, and r²SCAN+rVV10, optB88-vdW and RPBE are single points on those structures. optB88-vdW is close kin to rev-vdW-DF2, so their agreement shows little, and RPBE has no dispersion, so it binds large fragments too weakly. A star marks what is adsorbed. Each fragment is alone in its cell on a clean face, where a film that grows is crowded and rough. Energies are electronic, with no zero-point energy unless they say so. The slab is Co64Si64, with its lowest 64 atoms held, in a cell of 1.56 nm² by 27.5 Å, with a dipole correction. Its k-mesh is 2×2 shifted for structures and 2×2 shifted for energies, which are extrapolated from a Gaussian smearing of 0.2 eV. Each energy had a search for lower electronic states. rev-vdW-DF2's also tested for a magnet, and the other methods have spin only where it found one. Wavenumbers are with the slab held still, so by the reduced mass the stretch of a bond to one of its atoms is too low, by up to about half where that atom is much the lighter. Reactants and products are each at their lowest found, and apart, from runs that aren't among those timed here. For a metal complex that any cycle doses, a whole silane, H2, O2, O3 and N2O, that is only among the forms in which it lands from the gas. Free molecules and solids were relaxed in rev-vdW-DF2 too, in cells and meshes of their own, and each method has one cutoff for them and the slab. Atoms count as bonded within 1.22 times the sum of their covalent radii plus 0.1 Å, and hollows of different stacking aren't told apart.", "search": "The learned potential PET-MAD began 64 scans, and refined the lowest. Another learned potential climbed from 32 copies of the lowest tops. A second search began from a low pose of Co(iPr-amd)2* that DFT had relaxed. DFT tried 4 of the lowest paths, and a lower one may exist. Moves between sites and conformers are taken to be faster than the step. One calculator jumped between all these structures, which is the likely cause of any warning on its trajectory's energy.", "known_errors": ["Against 15 barriers of small molecules on Ru, Rh, Ir and NiAl, derived from measurements (three are those of functionals that match molecular beams, one of them RPBE), the mean absolute error was 0.41 eV (46% of the mean size) in rev-vdW-DF2, 0.50 (55%) in r²SCAN+rVV10, 0.35 (39%) in optB88-vdW and 0.16 (18%) in RPBE. On average rev-vdW-DF2 put the 7 from the gas 0.56 eV (77%) too low, the 5 splittings on the surface 0.29 eV (31%) too low and the 3 recombinations 0.28 eV (22%) too high. In rev-vdW-DF2, 29 differences between them of over 0.2 eV (0.87 on average) were 58% off, and 86% had the right sign. So rev-vdW-DF2 missed our pass mark (0.2 eV and 25%, with differences under 50% off and 85% right in sign). RPBE met it. Trends between faces are barely tested. No measured case had a halogen, a precursor or a large ligand, or was on Mo or a silicide.", "In all 26 whole reactions that were checked against tabulated enthalpies (of metal halides, carbonyls and RuO₄), all four methods put the way from the gaseous precursor to the film too far uphill, by a mean 1.6 to 1.9 eV a molecule (47% to 57% of the mean size). Their spread doesn't show this error, and how it's shared among the steps is unknown.", "A random 162 steps were searched again on PET-MAD alone, about three times as hard and from another seed. In rev-vdW-DF2 its top was over 0.1 eV lower (about 14% of a typical barrier) in 24, and that much higher in 11. Only 10 of the lower ones were converged saddles that lead to the products, and those were at most 0.5 eV lower.", "As a test of the program alone, VASP made r²SCAN+rVV10 single points on the same structures for 1099 steps of smaller fragments without spin. Its barriers differed from our DFT code's by a mean 0.004 eV (0.6% of their mean size), and by at most 0.03."], "outcome": "In DFT a rough band between a minimum of the reactants and one of the products showed no saddle above both, so the top is the highest minimum on it.", "top_above_the_reactants_eV": {"rev-vdW-DF2": 0.0, "r²SCAN+rVV10": 0.0, "optB88-vdW": 0.0, "RPBE": 0.0, "range": "0.00 eV, of values near zero (0.00 eV without RPBE)"}, "top_above_the_free_molecule_eV": {"rev-vdW-DF2": -4.35, "r²SCAN+rVV10": -3.99, "optB88-vdW": -4.43, "RPBE": -0.25, "range": "4.18 eV, 128% of their mean size (0.44 eV without RPBE)", "signs": "agree"}, "reaction_energy_eV": {"rev-vdW-DF2": -0.84, "r²SCAN+rVV10": -0.86, "optB88-vdW": -0.78, "RPBE": -1.46, "range": "0.68 eV, 69% of their mean size (0.08 eV without RPBE)", "signs": "agree"}, "rates": {"about": "By transition-state theory, at kT/h over the highest in free energy of the top and the two sides, with no tunnelling, diffusion or count of equivalent paths. Where two fragments meet, a constant is per site, and is to be multiplied by both coverages. The adsorbate's atoms vibrate harmonically on a rigid slab, with imaginary modes and those under 50 cm⁻¹ raised to that, which understates the entropy of what is loosely bound.", "°C": [200, 300, 400], "forward": "In every method its free energy only falls, so it's at the theory's ceiling of kT/h, about 1e13 per s.", "backward": {"rev-vdW-DF2_zero_point_change_to_the_top_eV": 0.0, "rev-vdW-DF2_prefactor_over_the_top_at_300_°C_per_s": "1.4e+12", "log10_rate_constant_per_s": {"rev-vdW-DF2": [3.1, 4.7, 5.9], "r²SCAN+rVV10": [2.9, 4.6, 5.7], "optB88-vdW": [3.7, 5.3, 6.3], "RPBE": [-3.5, -0.7, 1.2], "range": [7.2, 6.0, 5.1], "range_without_RPBE": [0.8, 0.7, 0.6]}}, "from_the_gas": {"about": "Of an ideal gas that is trapped at every collision, and then either leaves or takes this step, on 15 sites a nm².", "collisions_per_site_and_s_at_10_Pa": [4400.0, 4000.0, 3700.0], "log10_chance_per_collision": {"rev-vdW-DF2": [0.0, 0.0, 0.0], "r²SCAN+rVV10": [0.0, 0.0, 0.0], "optB88-vdW": [0.0, 0.0, 0.0], "RPBE": [-7.9, -8.2, -8.3], "range": [7.9, 8.2, 8.3], "range_without_RPBE": [0.0, 0.0, 0.0]}}}, "in_rev-vdW-DF2": {"apart": {"Co(iPr-amd)2*": "Co to 3 Co and 2 Si; N to 1 Si (×2); N to 1 Co (×2)", "Co(iPr-amd)*": "Co to 3 Co and 2 Si; N to 1 Co; N to 1 Si", "iPr-amd*": "N to 1 Co; N to 1 Si"}, "along_the_path": {"before": {"eV_against_the_top_on_the_structures_mesh": 0.0, "parting_Co1–N18_Å": 2.18, "bonded": "Co to 3 Co and 2 Si; N to 1 Si (×2); N to 1 Co (×2)"}, "top": {"eV_against_the_top_on_the_structures_mesh": 0.0, "parting_Co1–N18_Å": 2.18, "bonded": "Co to 3 Co and 2 Si; N to 1 Si (×2); N to 1 Co (×2)"}, "after": {"eV_against_the_top_on_the_structures_mesh": -0.03, "parting_Co1–N18_Å": 2.62, "bonded": "Co to 3 Co and 2 Si; N to 1 Si; N to 1 Co (×2)"}}, "at_the_top": {"bonds_to_the_slab_Å": {"Co1–Si(s)": [2.24, 2.33], "Co1–Co(s)": [2.49, 2.52, 2.76], "N7–Si(s)": [1.88], "N18–Co(s)": [2.03], "N34–Si(s)": [2.05], "N45–Co(s)": [1.99]}, "own_bonds_Å": {"C2–C6": 1.51, "C6–N7": 1.33, "N7–C8": 1.49, "C8–C10": 1.53, "C8–C14": 1.53, "Co1–N18": 2.18, "C6–N18": 1.37, "N18–C19": 1.51, "C19–C21": 1.52, "C19–C25": 1.53, "C29–C33": 1.51, "Co1–N34": 2.05, "C33–N34": 1.39, "N34–C35": 1.49, "C35–C37": 1.53, "C35–C41": 1.53, "C33–N45": 1.32, "N45–C46": 1.49, "C46–C48": 1.54, "C46–C52": 1.54}, "bader_charge_e": -1.17, "bader_charges_e": {"Co1": 0.21, "C2": 0.02, "C6": 0.94, "N7": -1.37, "C8": 0.31, "C10": 0.01, "C14": 0.02, "N18": -1.05, "C19": 0.32, "C21": -0.0, "C25": 0.01, "C29": 0.02, "C33": 0.95, "N34": -1.23, "C35": 0.32, "C37": 0.02, "C41": 0.01, "N45": -1.1, "C46": 0.32, "C48": 0.02, "C52": 0.01}, "work_function_eV": {"clean": 4.79, "with_it": 3.15}, "d_band_centre_of_the_bonded_atoms_when_clean_eV": -1.15, "moment_of_the_cell_μB": 1.31, "largest_move_of_a_slab_atom_Å": 0.22, "wavenumbers_cm-1": "60 64 72 80 82 86 94 105 115 120 124 128 141 147 159 162 164 169 172 182 184 187 197 207 214 217 229 235 250 258 260 269 274 283 305 313 321 333 352 388 405 417 418 424 441 449 477 489 499 518 565 580 580 679 693 759 786 787 804 848 867 879 894 899 903 906 911 927 934 936 938 981 986 999 1000 1015 1021 1089 1102 1107 1109 1114 1117 1118 1123 1132 1153 1157 1174 1257 1284 1286 1299 1303 1320 1322 1336 1339 1340 1342 1347 1349 1351 1358 1363 1365 1366 1369 1386 1388 1407 1408 1415 1416 1424 1426 1426 1430 1431 1438 1438 1441 1443 1444 1446 1455 1459 1465 1473 1485 1509 2713 2867 2878 2892 2904 2915 2917 2929 2940 2946 2955 2960 2963 2967 2971 2973 2978 2980 2985 2999 3008 3009 3010 3011 3013 3016 3017 3020 3029 3032 3061 3064 3124 3128", "structure_Å": "Co1 0.00 0.00 1.25; C2 -1.67 -2.22 4.23; H3 -1.18 -1.39 4.76; H4 -2.71 -2.25 4.58; H5 -1.18 -3.13 4.54; C6 -1.61 -2.05 2.73; N7 -1.38 -3.12 1.97; C8 -1.17 -4.49 2.52; H9 -1.20 -5.11 1.61; C10 0.22 -4.69 3.10; H11 0.37 -4.23 4.09; H12 0.98 -4.28 2.41; H13 0.42 -5.77 3.19; C14 -2.33 -5.05 3.36; H15 -2.28 -6.15 3.31; H16 -3.29 -4.75 2.92; H17 -2.32 -4.76 4.42; N18 -1.81 -0.82 2.14; C19 -2.44 0.17 3.09; H20 -1.95 0.04 4.06; C21 -2.18 1.61 2.71; H22 -1.10 1.78 2.52; H23 -2.73 1.92 1.82; H24 -2.48 2.26 3.55; C25 -3.94 -0.10 3.28; H26 -4.53 0.32 2.45; H27 -4.17 -1.17 3.34; H28 -4.28 0.39 4.21; C29 2.59 1.64 4.09; H30 3.63 1.97 3.94; H31 2.60 0.71 4.65; H32 2.08 2.39 4.70; C33 1.92 1.48 2.75; N34 1.82 0.22 2.17; C35 2.46 -0.99 2.77; H36 2.24 -1.76 2.01; C37 1.83 -1.53 4.05; H38 0.74 -1.51 3.96; H39 2.14 -2.58 4.18; H40 2.11 -1.00 4.97; C41 3.99 -0.90 2.85; H42 4.42 -0.48 1.90; H43 4.42 -1.91 2.98; H44 4.35 -0.26 3.66; N45 1.48 2.51 2.06; C46 1.42 3.88 2.66; H47 1.13 4.51 1.81; C48 0.27 3.99 3.67; H49 0.26 3.18 4.41; H50 -0.70 3.98 3.15; H51 0.35 4.94 4.23; C52 2.75 4.47 3.16; H53 2.99 4.21 4.20; H54 3.58 4.16 2.51; H55 2.68 5.56 3.09; Co(s) 0.43 -1.38 -0.82; Si(s) -0.66 0.90 -0.70; Si(s) 2.04 0.22 0.14; Co(s) -2.12 -0.71 0.14; Co(s) 0.98 2.33 0.15; Si(s) -1.10 -2.90 0.13"}}, "doubts": ["Some of these results are doubtful; see the notes after them."], "notes_on_the_results": {"doubts": ["Co(iPr-amd)2* has a moment, but r²SCAN+rVV10 would make the whole slab a magnet. So that method ran without spin, and its energy includes rev-vdW-DF2's change with spin, of -0.08 eV.", "Co(iPr-amd)* has a moment, but r²SCAN+rVV10 would make the whole slab a magnet. So that method ran without spin, and its energy includes rev-vdW-DF2's change with spin, of -0.00 eV.", "The top has a moment, but r²SCAN+rVV10 would make the whole slab a magnet. So that method ran without spin, and its energy includes rev-vdW-DF2's change with spin, of -0.08 eV.", "Each method takes the free molecule at its own lowest spin, with 1 unpaired electron in rev-vdW-DF2, but 3 in r²SCAN+rVV10 and 3 in RPBE. On the surface they all began from rev-vdW-DF2's spin, so one that favours another may bind it too weakly, by up to several tenths of an eV."]}, "run_times": ["a search for a fragment's poses with the learned potential PET-MAD (183 atoms): 3,096 s on 16 vCPUs (AMD EPYC).", "a search for a step's saddles with the learned potential PET-MAD, 2 runs (183 atoms): 8,229 to 10,233 s each on 16 vCPUs (AMD EPYC, Intel Xeon).", "rev-vdW-DF2 search for a saddle and its ends in our DFT code, with the learned potential PET-MAD choosing the steps, 2 runs (183 atoms): 18,436 to 20,191 s each on 16 vCPUs (AMD EPYC, Intel Xeon).", "rev-vdW-DF2 relaxation of a slab in our DFT code (128 atoms): 64 s on 16 vCPUs (AMD EPYC).", "rev-vdW-DF2 single point on a slab in our DFT code, with a search for lower electronic states, 4 runs (128 to 183 atoms): 39 to 1,338 s each on 16 vCPUs (AMD EPYC, Intel Xeon).", "r²SCAN+rVV10 single point on a slab in our DFT code, with a search for lower electronic states, 2 runs (128 to 183 atoms): 226 to 405 s each on 16 vCPUs (AMD EPYC, Intel Xeon).", "optB88-vdW single point on a slab in our DFT code, with a search for lower electronic states, 2 runs (128 to 183 atoms): 64 to 1,494 s each on 16 vCPUs (AMD EPYC, Intel Xeon).", "RPBE single point on a slab in our DFT code, with a search for lower electronic states, 2 runs (128 to 183 atoms): 42 to 705 s each on 16 vCPUs (AMD EPYC).", "searches for saddles and their ends with a learned potential, and not DFT (183 atoms): 37 s on one shared H100.", "rev-vdW-DF2 force constants of an adsorbate by finite differences in our DFT code, 10 runs (183 atoms): 1,769 to 6,858 s each on 16 vCPUs (AMD EPYC, Intel Xeon)."]}